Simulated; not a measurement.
{"formula": "GaN", "crystal": "GaN", "space_group": "P6_3mc", "property": "how much a point defect lowers the lattice thermal conductivity", "of": {"defect": "Sc on Ga's site", "site": "2b (0.3333, 0.6667, 0)", "charge": 0, "unpaired_electrons": 0, "guest's_distance_from_that_site_in_r²SCAN_Å": 0.04, "masses_amu": {"Sc": 45.0, "Ga": 69.7}, "1e20_per_cm3_as_percent_of_the_atoms": 0.11}, "series": ["Defects on Ga's site in GaN, at a charge of 0, as scatterers of heat", "Sc on Ga's site in GaN, at each charge, as a scatterer of heat", "Sc on Ga's site in different crystals, at a charge of 0, as a scatterer of heat"], "method": {"programs": "VASP 6.6.1 for the forces, phono3py 4.13 for three-phonon scattering and the Boltzmann equation, FourPhonon 1.3 for four-phonon scattering, and our own scripts for the sum over the three lowest branches, isotope scattering (by Tamura's formula), relaxations, force constants and T-matrix", "steps": ["The defect's spin and starting structure were taken from a separate search of ours in VASP, among several structures. By that search's energies in r²SCAN, set against HSE06's band edges, this is its stable charge for Fermi levels from 0 to 3.21 eV above the valence-band top, in a gap of 3.21 eV.", "It was relaxed in r²SCAN in supercells of 72 and 192 sites, and from r²SCAN's structure in HSE06 and in PBEsol in 72, each at that method's own lattice constants. Since one k-point can distort a defect in the small supercell, r²SCAN relaxed it there with 3 symmetric ones, and the force that one alone then leaves was taken out of the other two methods' relaxations. Its distances and stretching constants are given for the large supercell in r²SCAN, and for the small one in the other two.", "In each of those, force constants were calculated for the guest and its first neighbours, and for any far-moved or spin-bearing atoms and their neighbours, by moves of ±0.02 Å, with symmetry used for equivalent atoms. In r²SCAN's small supercell that was done for the nearest 18 atoms, out to about the second neighbours, and every method takes the outer ones' part from there. HSE06 and PBEsol take the change from the small supercell to the large one from r²SCAN. Further out, to about 9 Å, the change in the force constants comes from the defect's strain and the pure crystal's third-order constants.", "Each phonon's rate of scattering is the T-matrix's, which holds to all orders for one defect in an endless crystal (after Mingo and others, 2010). It's averaged over the defect's orientations, multiplied by the concentration, and added to the phonon's other rates. A rate that is given for a frequency is a weighted mean over the phonons within about 12% of it, each scaled to it as the fourth power (or within about 20% and as the square, for the pure crystal's). So near a sharp resonance it can be far from the rate at that very frequency. Mass and bonds interfere, so their separate parts don't add up to the whole. A resonance here is a frequency at which one scattering channel's phase shift rises through an odd multiple of π/2, where that channel scatters as strongly as it can. It may be sharp or very broad, and is counted only if the shift goes on by at least 0.1π before it falls back. The shifts are found with the crystal's spectrum smoothed over about 0.2% of its highest frequency, so a resonance that needs a sharper feature of that spectrum, such as a flat band's edge, isn't counted. In 200 tests on coarser grids of frequencies and wavevectors, 96% gave the same result within 3%. In the others the lowest resonance moved by up to 60%, or was found on only one grid.", "The pure crystal was relaxed in each method, at 0 K and with no thermal expansion. HSE06's was relaxed in r²SCAN with the hybrid's change in the forces and stress added, as found in a supercell of 72 atoms.", "Its harmonic force constants come from moving each atom by ±0.02 Å, in r²SCAN in a supercell of 192 atoms. HSE06's and PBEsol's are those, plus the method's own difference from r²SCAN in 72 atoms. Each supercell has one k-point, away from Γ, and a cutoff of 420 eV. The dipoles' long-range part has VASP's Born charges in PBEsol, and the electronic permittivity in r²SCAN from our DFT code. It's multiplied by 1.05 in HSE06 and 0.91 in PBEsol, as fitted to their distant force constants.", "Its third- and fourth-order constants were fitted to the forces in small, randomly shaken supercells, in r²SCAN and in PBEsol. HSE06 has no fit of its own. It takes r²SCAN's, with the third order multiplied by 0.99, the ratio of the two methods' cubic forces in one shaken supercell.", "The conductivity is the lattice's alone, with three-phonon, four-phonon and natural isotope scattering, and is a mean over directions unless one is named. Relaxation times were summed over a mesh of 10,935 wavevectors, except in the three lowest branches, which our own script summed over 6,000 distinct ones that crowd towards Γ. There the three- and four-phonon rates are interpolated, with the three-phonon ones near Γ calculated on meshes two and four times as fine. For longer waves than were calculated, both are taken to fall as the square of the frequency. What the full solution of the Boltzmann equation adds to the relaxation times' result was taken from a mesh of 2,025 wavevectors, and the tunnelling between branches was added."], "known_error": "This method missed our pass mark against measurements at 300 K. For 11 impurities that give few free carriers, r²SCAN's added thermal resistivity is typically off by a factor of 1.6, either way, where the mark was 1.5. The worst three are off by 2.5 to 3, and the conductivity itself typically by 22%. Of 21 pairs of their samples that differ clearly, 15 are in the right order. A twelfth impurity gave no result. The change in the force constants is cut off beyond the nearest atoms, in every method alike. Against r²SCAN's own forces for a frozen sound wave, on ten dopants, that put the bonds' part of the scattering off by about 10% in the middle of the acoustic band, and by a typical factor of 1.5 (2.7 at worst) at the lowest frequencies tested, either way. Against published calculations of 12 defects, r²SCAN's added resistivity is within 40% for nine. For three shallow dopants it's about two to four times smaller than theirs, which we haven't explained."}, "results": {"r²SCAN": {"mean_conductivity_at_300_K_W_per_m_K": {"pure": 236, "1e17 per cm³": 236, "1e18 per cm³": 235, "1e19 per cm³": 226, "1e20 per cm³": 170, "1e21 per cm³": 68.8}, "defects_per_cm3_that_lower_it_by": {"a tenth": 2.5e+19, "half": 3.1e+20}, "with_1e20_defects_per_cm3": {"fall_at_300_K_percent": 28, "added_thermal_resistivity_at_300_K_m_K_per_kW": 1.7, "conductivity_at_300_K_with_part_of_the_scattering_W_per_m_K": {"the change of mass alone": 195, "the change of the bonds alone": 176}, "other_conductivities_W_per_m_K": {"across c, at 300 K": {"pure": 234, "with_defects": 171}, "along c, at 300 K": {"pure": 241, "with_defects": 169}, "at 200 K": {"pure": 388, "with_defects": 249}, "at 400 K": {"pure": 169, "with_defects": 130}, "at 600 K": {"pure": 106, "with_defects": 87.7}, "with boundaries that limit free paths to 20 nm, at 300 K": {"pure": 21.3, "with_defects": 19.6}, "with boundaries that limit free paths to 100 nm, at 300 K": {"pure": 61.5, "with_defects": 50.9}, "with boundaries that limit free paths to 1000 nm, at 300 K": {"pure": 147, "with_defects": 106}}, "below_which_half_of_the_heat_is_carried_by_relaxation_times_at_300_K": {"frequency_THz": {"pure": 3.5}, "free_path_nm": {"pure": 350}}, "mean_scattering_rates_of_phonons_at_300_K_per_ns": {"1 THz": {"by_the_defects": 0.069, "by_their_mass_alone": 0.0056, "by_their_bonds_alone": 0.065, "in_the_pure_crystal": 1.3}, "1.5 THz": {"by_the_defects": 0.34, "by_their_mass_alone": 0.029, "by_their_bonds_alone": 0.33, "in_the_pure_crystal": 2.2}, "2 THz": {"by_the_defects": 1.1, "by_their_mass_alone": 0.092, "by_their_bonds_alone": 1.1, "in_the_pure_crystal": 3.9}, "3 THz": {"by_the_defects": 5.3, "by_their_mass_alone": 0.51, "by_their_bonds_alone": 7.1, "in_the_pure_crystal": 12}, "4 THz": {"by_the_defects": 18, "by_their_mass_alone": 2.2, "by_their_bonds_alone": 38, "in_the_pure_crystal": 30}, "6 THz": {"by_the_defects": 11, "by_their_mass_alone": 18, "by_their_bonds_alone": 9.2, "in_the_pure_crystal": 27}}}, "lowest_resonance": "none up to 8 THz, below which over 90% of the pure crystal's heat is carried", "the_guest's_neighbours": [{"to": "3 N", "distance_Å": 2.06, "stretching_constant_eV_per_Å2": 10.1}, {"to": "1 N", "distance_Å": 2.08, "stretching_constant_eV_per_Å2": 9.1}], "Ga's_neighbours_in_the_pure_crystal": [{"to": "4 N", "distance_Å": 1.95, "stretching_constant_eV_per_Å2": 8.2}], "principal_stiffnesses_against_moving_that_atom_alone_eV_per_Å2": {"Sc": [18.1, 21.3, 21.3], "Ga in the pure crystal": [18.7, 19.2, 19.2]}}, "HSE06": {"mean_conductivity_at_300_K_W_per_m_K": {"pure": 234, "1e17 per cm³": 234, "1e18 per cm³": 233, "1e19 per cm³": 225, "1e20 per cm³": 173, "1e21 per cm³": 72.4}, "defects_per_cm3_that_lower_it_by": {"a tenth": 2.8e+19, "half": 3.5e+20}, "with_1e20_defects_per_cm3": {"fall_at_300_K_percent": 26, "added_thermal_resistivity_at_300_K_m_K_per_kW": 1.5, "conductivity_at_300_K_with_part_of_the_scattering_W_per_m_K": {"the change of mass alone": 197, "the change of the bonds alone": 178}, "other_conductivities_W_per_m_K": {"across c, at 300 K": {"pure": 235, "with_defects": 175}, "along c, at 300 K": {"pure": 234, "with_defects": 169}, "at 200 K": {"pure": 390, "with_defects": 257}, "at 400 K": {"pure": 167, "with_defects": 131}, "at 600 K": {"pure": 104, "with_defects": 87.6}, "with boundaries that limit free paths to 20 nm, at 300 K": {"pure": 21.5, "with_defects": 19.8}, "with boundaries that limit free paths to 100 nm, at 300 K": {"pure": 60.9, "with_defects": 51.0}, "with boundaries that limit free paths to 1000 nm, at 300 K": {"pure": 144, "with_defects": 106}}, "below_which_half_of_the_heat_is_carried_by_relaxation_times_at_300_K": {"frequency_THz": {"pure": 3.4}, "free_path_nm": {"pure": 370}}, "mean_scattering_rates_of_phonons_at_300_K_per_ns": {"1 THz": {"by_the_defects": 0.064, "by_their_mass_alone": 0.0054, "by_their_bonds_alone": 0.06, "in_the_pure_crystal": 1.2}, "1.5 THz": {"by_the_defects": 0.32, "by_their_mass_alone": 0.027, "by_their_bonds_alone": 0.31, "in_the_pure_crystal": 2.1}, "2 THz": {"by_the_defects": 0.98, "by_their_mass_alone": 0.088, "by_their_bonds_alone": 0.99, "in_the_pure_crystal": 3.9}, "3 THz": {"by_the_defects": 4.9, "by_their_mass_alone": 0.48, "by_their_bonds_alone": 6.4, "in_the_pure_crystal": 12}, "4 THz": {"by_the_defects": 16, "by_their_mass_alone": 2.0, "by_their_bonds_alone": 35, "in_the_pure_crystal": 30}, "6 THz": {"by_the_defects": 10, "by_their_mass_alone": 17, "by_their_bonds_alone": 9.3, "in_the_pure_crystal": 29}}}, "lowest_resonance": "none up to 8 THz, below which over 90% of the pure crystal's heat is carried", "the_guest's_neighbours": [{"to": "3 N", "distance_Å": 2.05, "stretching_constant_eV_per_Å2": 10.4}, {"to": "1 N", "distance_Å": 2.07, "stretching_constant_eV_per_Å2": 9.0}], "Ga's_neighbours_in_the_pure_crystal": [{"to": "3 N", "distance_Å": 1.94, "stretching_constant_eV_per_Å2": 8.1}, {"to": "1 N", "distance_Å": 1.95, "stretching_constant_eV_per_Å2": 7.6}], "principal_stiffnesses_against_moving_that_atom_alone_eV_per_Å2": {"Sc": [18.4, 21.8, 21.8], "Ga in the pure crystal": [18.4, 19.4, 19.4]}}, "PBEsol": {"mean_conductivity_at_300_K_W_per_m_K": {"pure": 221, "1e17 per cm³": 221, "1e18 per cm³": 220, "1e19 per cm³": 212, "1e20 per cm³": 161, "1e21 per cm³": 66.5}, "defects_per_cm3_that_lower_it_by": {"a tenth": 2.7e+19, "half": 3.3e+20}, "with_1e20_defects_per_cm3": {"fall_at_300_K_percent": 27, "added_thermal_resistivity_at_300_K_m_K_per_kW": 1.7, "conductivity_at_300_K_with_part_of_the_scattering_W_per_m_K": {"the change of mass alone": 184, "the change of the bonds alone": 167}, "other_conductivities_W_per_m_K": {"across c, at 300 K": {"pure": 220, "with_defects": 162}, "along c, at 300 K": {"pure": 223, "with_defects": 159}, "at 200 K": {"pure": 367, "with_defects": 239}, "at 400 K": {"pure": 157, "with_defects": 122}, "at 600 K": {"pure": 97.0, "with_defects": 81.6}, "with boundaries that limit free paths to 20 nm, at 300 K": {"pure": 20.6, "with_defects": 19.0}, "with boundaries that limit free paths to 100 nm, at 300 K": {"pure": 58.6, "with_defects": 48.9}, "with boundaries that limit free paths to 1000 nm, at 300 K": {"pure": 138, "with_defects": 101}}, "below_which_half_of_the_heat_is_carried_by_relaxation_times_at_300_K": {"frequency_THz": {"pure": 3.4}, "free_path_nm": {"pure": 350}}, "mean_scattering_rates_of_phonons_at_300_K_per_ns": {"1 THz": {"by_the_defects": 0.076, "by_their_mass_alone": 0.006, "by_their_bonds_alone": 0.071, "in_the_pure_crystal": 1.3}, "1.5 THz": {"by_the_defects": 0.37, "by_their_mass_alone": 0.031, "by_their_bonds_alone": 0.36, "in_the_pure_crystal": 2.4}, "2 THz": {"by_the_defects": 1.2, "by_their_mass_alone": 0.099, "by_their_bonds_alone": 1.2, "in_the_pure_crystal": 4.1}, "3 THz": {"by_the_defects": 5.8, "by_their_mass_alone": 0.55, "by_their_bonds_alone": 7.9, "in_the_pure_crystal": 13}, "4 THz": {"by_the_defects": 18, "by_their_mass_alone": 2.6, "by_their_bonds_alone": 37, "in_the_pure_crystal": 33}, "6 THz": {"by_the_defects": 12, "by_their_mass_alone": 19, "by_their_bonds_alone": 7.9, "in_the_pure_crystal": 29}}}, "lowest_resonance": "none up to 7.8 THz, below which over 90% of the pure crystal's heat is carried", "the_guest's_neighbours": [{"to": "3 N", "distance_Å": 2.04, "stretching_constant_eV_per_Å2": 10.2}, {"to": "1 N", "distance_Å": 2.06, "stretching_constant_eV_per_Å2": 9.0}], "Ga's_neighbours_in_the_pure_crystal": [{"to": "4 N", "distance_Å": 1.95, "stretching_constant_eV_per_Å2": 7.9}], "principal_stiffnesses_against_moving_that_atom_alone_eV_per_Å2": {"Sc": [17.7, 20.7, 20.7], "Ga in the pure crystal": [17.7, 18.4, 18.4]}}}, "agreement": "At 300 K, 1e20 of these defects per cm³ lower the mean conductivity by 28% in r²SCAN, 26% in HSE06 and 27% in PBEsol. So the methods agree closely on the added resistivity, whose largest value is 1.10 times the smallest. Beside that of the Ga that it replaces, the guest's mean stiffness is 6% higher in r²SCAN, 8% higher in HSE06 and 8% higher in PBEsol. In every method the change of the bonds alone scatters more than that of mass. None of them has a resonance in the range that was searched.", "structure": {"host": {"cell_in_Å": {"r²SCAN": {"a": 3.189, "c": 5.193}, "HSE06": {"a": 3.184, "c": 5.18}, "PBEsol": {"a": 3.181, "c": 5.182}}, "sites_in_r²SCAN": [["Ga", "2b", 0.3333, 0.6667, 0.0], ["N", "2b", 0.3333, 0.6667, 0.3768]], "starting_structure": "a calculated one from the Materials Project"}, "the_guest's_place_in_r²SCAN_as_fractions_of_the_cell": [0.333, 0.666, 0.992], "nearby_atoms_in_r²SCAN_in_Å_from_the_guest_with_x_along_a_and_y_in_the_plane_of_a_and_b": [["Sc", 0.0, 0.0, 0.0], ["N", 1.7, -0.98, -0.64], ["N", 0.0, 1.96, -0.64], ["N", -1.69, -0.98, -0.64], ["N", 0.0, 0.0, 2.08], ["N", 0.0, 0.0, -3.16], ["Ga", 1.62, -0.94, -2.57], ["Ga", 0.0, 1.87, -2.57], ["Ga", -1.62, -0.94, -2.58], ["Ga", -1.6, 2.79, 0.04], ["Ga", 1.62, -2.78, 0.04], ["Ga", 3.22, 0.0, 0.04], ["Ga", 1.61, 2.79, 0.04], ["Ga", -3.22, 0.0, 0.04], ["Ga", -1.61, -2.78, 0.04], ["Ga", 1.6, -0.92, 2.66], ["Ga", 0.0, 1.85, 2.66], ["Ga", -1.6, -0.92, 2.66]]}, "notes": {"on all the methods": ["These values are for this defect alone, spread at random, with no clusters or precipitates. The higher concentrations may be far more than the crystal can dissolve.", "Spin–orbit coupling is left out.", "In r²SCAN, the added resistivity at 1e20 per cm³ changes by 1.3% without the finest mesh of wavevectors, by relaxation times, and by 4.3% if the second neighbours' own force constants come from the strain alone.", "In the small supercell, one k-point leaves a force of up to 0.11 eV/Å in r²SCAN on the structure that was relaxed with several. So the defect feels its periodic images strongly there, and the other methods' differences from r²SCAN are less sure.", "The pure crystal's own force constants and scattering rates were calculated once beforehand, in 599 core-hours, which the runs below leave out."]}, "run_times": ["r²SCAN relaxation in VASP, 2 runs (72 to 192 atoms): 1,205 to 2,123 s each on 32 vCPUs (AMD EPYC, Intel Xeon).", "r²SCAN relaxation in VASP (72 atoms): 147 s on 16 vCPUs (Intel Xeon).", "r²SCAN force constants in VASP, 2 runs (72 atoms): 1,423 to 3,098 s each on 16 vCPUs (AMD EPYC).", "the change in the force constants, and the supercell's stability, 4 runs: 1 to 2 s each on 4 vCPUs (AMD EPYC).", "r²SCAN force constants in VASP, 3 runs (192 atoms): 3,596 to 5,756 s each on 32 vCPUs (AMD EPYC).", "the T-matrix, and the Boltzmann equation in phono3py, 3 runs: 261 to 282 s each on 16 vCPUs (AMD EPYC).", "the scattering's phase shifts, for any resonances, 3 runs: 75 to 91 s each on 16 vCPUs (AMD EPYC, Intel Xeon).", "HSE06 relaxation in VASP (72 atoms): 670 s on 32 vCPUs (AMD EPYC).", "HSE06 force constants in VASP, 3 runs (72 atoms): 1,625 to 1,968 s each on 32 vCPUs (AMD EPYC, Intel Xeon).", "PBEsol relaxation in VASP (72 atoms): 167 s on 16 vCPUs (AMD EPYC).", "PBEsol force constants in VASP (72 atoms): 941 s on 16 vCPUs (AMD EPYC)."]}